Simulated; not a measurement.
{"material": "amorphous Nb₀.₆Zr₀.₄O₂.₃ on GaN", "family": "amorphous insulators on GaN and silicon carbide", "design": {"channel": "GaN", "host": "Nb", "guest": "Zr", "share": 0.4, "nitrogen": 0}, "what": "band alignment of amorphous Nb₀.₆Zr₀.₄O₂.₃ on GaN(0001)", "method": "The line-up is the mean of 10 stacks in r²SCAN, and the insulator's edges are the median of 6 vibrating cells in dielectric-dependent PBE0. All were quenched with the learned potential PET-MAD. The channel's edges are HSE06's, with spin–orbit coupling. The code is our DFT code, but for the channel's lattice and spin–orbit shift and the permittivity, which are VASP's. The interfaces are abrupt, with no interlayer. A stack has a gap if r²SCAN gives it over 0.3 eV at its one k-point. The others are averaged in, and the barriers are unsound if they are the majority. The optical permittivity is from r²SCAN in VASP.", "check_against_measurements": {"summary": "Barriers for holes were compared with 18 photoemission values from three groups, mostly of simple oxides on GaN. A change of insulator within one group's values was 0.63 eV off, against 1.03 eV for predicting no change, but among the metal oxides alone it was hardly better than predicting no change. Barriers for electrons failed the same check (1.6 eV off, no better than no change), and oxynitrides, the interface's own dipole and the other properties are unchecked.", "properties": {"barrier for holes": {"bar": "missed, with an error in a change of 0.63 eV, where 0.5 was allowed and predicting no change gives 1.03", "least_change_taken_as_resolved": "0.65 eV"}}, "failed": {"barrier for electrons": "an error in a change of 1.63 eV, against a bar of 0.50 and 1.60 for predicting no change"}}, "known_limit": "Against 12 measured cases on GaN and SiC, ten of this method's conduction edges were within about 0.8 eV, as often high as low. MgO's was about 3 eV too low, and that of an oxide of Al and Ti 1.5 eV too high. So a change in the barrier for electrons between insulators was no better than predicting none.", "caveats": ["By our own rule, a cell is partly crystallised if its cations' strongest Bragg peak is over half a perfect crystal's. Glassy ones have 0.15 to 0.4 of it, and some lie between.", "The hybrid's gaps of these glasses can miss those of real films by about 2 eV either way. Silica's is 9.9 eV against a measured 8.9 (Afanas'ev and Stesmans, 2000), and MgO's barriers on GaN are 2.3 eV for holes and 0.1 for electrons, against a measured 1.2 and 2.8 (Supardan and colleagues, 2019)."], "percent_of_stacks_with_a_gap": 100.0, "channel_gap_ev": 3.154, "values": {"electron_barrier_ev": 0.714, "hole_barrier_ev": 1.307, "insulator_gap_ev": 5.175}, "standard_errors_of_sampling": {"electron_barrier_ev": 0.083, "hole_barrier_ev": 0.085, "insulator_gap_ev": 0.092}, "partly_crystallised_but_counted_with_the_rest": {"stacks": "0 of 10", "cells_of_the_glass": "0 of 6"}, "definitions": "The barrier for holes is the channel's valence edge less the insulator's, and that for electrons is the insulator's conduction edge less the channel's. By our own rule, the glass's valence edge passes over one filled level for every 20 anions, which in oxides usually puts it 0.2 to 0.7 eV under the highest, and with nitrogen can put it further. Its conduction edge passes over up to as many empty levels that are spread over fewer than ten atoms.", "run_times": ["r²SCAN and HSE06 on the channel's crystal in our DFT code (4 atoms): 11 s on 16 vCPUs (Intel Xeon).", "melt, quench and vibrations of the glass with PET-MAD, 6 runs (99 atoms): 1,714 to 1,851 s each on 4 vCPUs (AMD EPYC).", "r²SCAN relaxation of the glass in our DFT code, 6 runs (99 atoms): 218 to 491 s each on 16 vCPUs (Intel Xeon).", "levels of the glass in our DFT code, once with HSE06 and twice with dielectric-dependent PBE0, 6 runs (99 atoms): 232 to 501 s each on 16 vCPUs (AMD EPYC, Intel Xeon).", "melt and quench of the insulator on the channel with PET-MAD, 10 runs (276 atoms): 976 to 2,521 s each on 16 vCPUs (AMD EPYC, Intel Xeon).", "r²SCAN relaxation of the stack in our DFT code, 10 runs (366 atoms): 465 to 1,116 s each on 16 vCPUs (Intel Xeon)."]}